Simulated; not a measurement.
{"material": "amorphous SiO₂/largely crystalline HfO₂ with an oxide layer of 50% Al and 50% Tc", "family": "dipole layers between amorphous silica and largely crystalline hafnia", "design": {"dopant": "Tc", "codopant": "Al", "share": 50}, "added_cations_1e14_per_cm2": {"Al": 3.63, "Tc": 3.63}, "method": "Learned potentials made this structure. NEP89 quenched the two films, and PET-MAD relaxed them, and then, with every mass set to 25 u, melted the middle of the stack at 5000 K, held it at 3200 K for 4.5 ps, cooled it to 1400 K in 9 ps and then to 100 K, and relaxed it. r²SCAN at 500 eV (PAW, Γ point, dipole correction) then relaxed it for up to 12 steps, towards 0.12 eV/Å. Atoms tagged 0 stayed where the potentials put them, and those tagged 2 moved as one body. The undoped stacks' and crystalline oxides' values were calculated beforehand in the DFT code, with the same PAW files. A threshold shift is the vacuum step of a blank, which is the same stack with a layer of HfO₂, less this stack's. In trials with Tc alone, no chain of bonds joined the silica to the hafnia in 8 of 11 cells. The shift of such a cell is that of two separate faces with the oxide between them, and not of a bonded gate stack.", "check_against_measurements": "This method missed its check: for six elements, differences between mean shifts were 0.32 V off, where 0.25 was allowed and predicting no change gives 0.44. That supports a large change's direction, and not its size. The other quantities are unchecked. Measured with Al alone, in other stacks: +40 mV for each 10¹⁴/cm² (Suarez-Segovia et al., IEEE Electron Device Letters), and +0.12 V for 0.56 nm of its oxide (Zheng et al., IEEE Transactions on Electron Devices, 2022). No measured shift was compared for Tc.", "limits": "There is no silicon channel, gate metal or fixed charge, and the layer was put at the interface by hand. The potentials have no explicit long-range electrostatics. PET-MAD's energies favour large dipoles more than r²SCAN's do, so it probably exaggerates differences between layers. The slab's free faces can set its gap. The melt's height is fixed by an assumed volume for each oxide, which the added thickness mostly repeats.", "note": "This is one small glass. Its step scatters from glass to glass by 0.6 to 1.2 V, depending on the layer, so only the mean of many is a prediction. A state's shares are as the DFT code divides it among the atoms, and another division would give other shares.", "zero_of_the_shifts": "The blank only adds HfO₂ to HfO₂, which should shift nothing, yet its vacuum step lies 0.26 ± 0.05 V from that of the stack with no layer, for an unknown cause. So the zero of these shifts is unsure by about that much, and those from the blank were mostly more negative than the measured ones.", "r2SCAN": {"vacuum_step_hafnia_less_silica_eV": -1.973, "slab_gap_eV": 1.458, "highest_filled_state_shares": {"Si": 0.0, "O": 0.95, "Hf": 0.04, "Al": 0.0, "Tc": 0.0}, "lowest_empty_state_shares": {"Si": 0.0, "O": 0.47, "Hf": 0.02, "Al": 0.01, "Tc": 0.5}, "threshold_shift_V": -0.169, "largest_force_left_eV_per_angstrom": 0.062, "dopants": {"Al": {"effective_coordination_number": 4.31, "oxygen_bond_angstrom": 1.793, "share_of_its_oxygens_on_Si": 0.12, "share_of_its_oxygens_on_Hf": 0.71}, "Tc": {"effective_coordination_number": 4.07, "oxygen_bond_angstrom": 1.73, "share_of_its_oxygens_on_Si": 0.0, "share_of_its_oxygens_on_Hf": 0.53}}, "Si_O_Si_bridges": 46, "oxygens_on_one_Si": 4, "O_O_bonds": 0}, "structure_from_the_learned_potentials": {"cell_angstrom": [10.5, 10.5, 31.0], "elements": "Si Si O O O Si O Si Si O O Si O O Si O O O O O O Si O O Si Si Si Si O O O Si O O O O Si O Si O O O O O Si O O O Si O O Si O Si O O Si O O O Si O Si O O O O O Si O Si O Hf O Hf O O O O O O O O O Hf Hf Hf Hf O O O O O O O Hf Hf Hf O O O O O Hf Hf O O O O Hf O Hf O O O Hf O Hf Hf O Hf O O Hf O O O O Hf Hf Hf O Hf O O O O O Hf O Hf O O O Al O O O O O Al O O O O O Tc O O Tc O O O O O Al Tc O O Tc O Al", "tags": "1101001110111000010010110100001001100010000000110111110001011111001110111111111111212121212221121122212222212222121221221212122121211121211112221111111111111111111111111111", "positions_angstrom": [[10.119, 8.005, 12.102], [5.654, 7.441, 9.806], [6.332, 1.3, 5.486], [4.196, 1.823, 16.858], [5.314, 8.679, 8.693], [4.929, 1.329, 6.339], [4.802, 0.106, 12.519], [9.539, 3.057, 10.034], [1.32, 10.02, 13.498], [9.841, 3.925, 7.213], [4.668, 4.442, 12.555], [6.39, 10.433, 12.728], [1.963, 4.483, 12.367], [1.359, 10.039, 5.732], [8.41, 9.022, 7.68], [3.289, 8.158, 5.913], [5.456, 6.79, 6.709], [10.1, 4.122, 11.157], [3.045, 9.826, 7.925], [9.927, 9.384, 7.251], [4.372, 6.534, 10.276], [8.284, 3.799, 7.674], [3.419, 2.27, 11.708], [8.738, 4.996, 15.853], [10.483, 0.13, 6.378], [7.035, 7.596, 12.636], [7.74, 1.018, 6.26], [6.879, 6.454, 7.404], [4.402, 2.863, 6.42], [0.426, 1.409, 7.248], [0.129, 0.475, 13.996], [3.821, 6.833, 6.692], [3.861, 0.31, 5.649], [6.24, 3.731, 14.662], [5.34, 10.2, 15.727], [8.003, 7.577, 7.075], [0.567, 2.962, 7.639], [3.082, 6.84, 8.17], [3.284, 3.562, 12.713], [7.867, 2.301, 7.247], [8.279, 9.181, 9.272], [9.19, 0.723, 5.506], [6.716, 6.516, 9.023], [3.444, 5.372, 6.065], [4.472, 10.071, 8.699], [1.948, 3.514, 7.065], [6.794, 1.195, 13.652], [3.995, 0.122, 10.148], [2.856, 9.693, 6.295], [8.65, 7.522, 12.607], [6.479, 6.202, 13.271], [3.301, 5.753, 9.329], [6.364, 7.861, 11.178], [7.37, 2.684, 13.988], [8.104, 3.951, 9.266], [0.556, 2.949, 9.257], [3.469, 4.04, 7.015], [9.128, 1.411, 10.224], [7.447, 10.14, 7.042], [0.672, 8.547, 13.203], [6.133, 4.608, 13.238], [3.186, 3.092, 14.243], [0.92, 5.128, 11.284], [0.319, 6.632, 11.539], [3.98, 4.497, 8.52], [5.157, 0.792, 7.873], [1.899, 5.335, 9.986], [7.328, 10.469, 11.391], [3.56, 0.645, 11.628], [7.414, 4.981, 6.979], [8.673, 10.288, 10.49], [9.836, 9.378, 11.205], [7.661, 1.466, 21.381], [9.471, 0.195, 21.755], [0.748, 1.179, 18.041], [0.912, 2.3, 19.76], [7.736, 7.935, 20.135], [2.522, 5.48, 21.337], [2.562, 0.045, 21.17], [2.425, 9.891, 14.685], [0.983, 4.268, 15.652], [3.626, 5.444, 16.216], [2.452, 9.597, 25.506], [5.958, 7.898, 21.89], [2.45, 2.913, 23.98], [4.286, 1.292, 21.373], [5.95, 8.162, 23.986], [3.26, 0.023, 16.296], [4.201, 6.758, 23.5], [6.811, 8.978, 17.736], [9.452, 9.593, 25.511], [7.7, 9.28, 23.693], [2.45, 1.537, 25.453], [0.534, 7.875, 19.957], [5.986, 0.079, 21.702], [4.203, 0.248, 25.078], [2.37, 3.866, 20.021], [9.35, 9.216, 20.386], [2.451, 6.787, 25.455], [0.701, 9.28, 23.69], [0.704, 6.759, 23.499], [5.014, 0.292, 19.345], [0.7, 4.03, 23.688], [5.951, 2.914, 23.98], [7.702, 0.246, 25.079], [2.448, 4.345, 25.507], [7.699, 6.76, 23.5], [4.492, 5.055, 19.867], [4.2, 1.509, 23.496], [7.701, 5.497, 25.079], [0.703, 1.508, 23.495], [9.451, 2.913, 23.98], [8.149, 10.045, 15.39], [5.952, 4.342, 25.509], [10.381, 5.91, 17.736], [4.2, 5.497, 25.081], [7.702, 1.509, 23.496], [2.829, 3.334, 16.186], [0.702, 5.496, 25.078], [9.451, 6.784, 25.453], [0.78, 1.192, 21.404], [4.201, 4.031, 23.692], [2.447, 7.898, 21.769], [9.451, 8.163, 23.984], [0.449, 10.341, 19.677], [4.204, 9.283, 23.689], [9.451, 1.533, 25.449], [9.454, 7.97, 21.962], [2.452, 8.163, 23.983], [6.108, 9.239, 20.198], [0.702, 0.248, 25.076], [3.787, 2.382, 19.753], [4.23, 6.656, 21.335], [2.347, 3.887, 18.044], [5.95, 9.591, 25.514], [4.261, 8.189, 19.944], [9.452, 4.343, 25.507], [2.434, 2.605, 21.868], [2.27, 8.979, 19.883], [9.816, 0.564, 16.948], [0.619, 6.452, 21.384], [5.952, 1.531, 25.447], [7.702, 4.031, 23.69], [5.948, 6.782, 25.455], [9.516, 0.875, 15.241], [1.5, 7.181, 15.817], [2.328, 10.098, 18.026], [5.864, 3.254, 18.575], [9.525, 2.691, 21.814], [3.888, 8.329, 16.467], [4.869, 1.806, 18.47], [0.461, 4.722, 20.245], [9.101, 5.642, 21.472], [7.354, 3.646, 12.612], [2.162, 0.019, 12.173], [6.38, 5.565, 21.261], [6.863, 10.212, 16.55], [9.886, 3.157, 17.701], [8.695, 2.368, 14.833], [10.109, 4.588, 16.727], [2.487, 7.009, 18.39], [1.793, 1.565, 16.347], [7.818, 3.47, 20.143], [6.941, 5.712, 18.57], [5.915, 2.589, 21.79], [7.735, 6.818, 21.633], [6.307, 4.62, 19.628], [6.887, 1.199, 17.354], [7.798, 0.054, 19.888], [2.886, 6.943, 16.717], [6.617, 8.964, 13.429], [9.39, 4.096, 20.733]]}, "structure_after_r2SCAN": {"cell_angstrom": [10.5, 10.5, 31.0], "elements": "Si Si O O O Si O Si Si O O Si O O Si O O O O O O Si O O Si Si Si Si O O O Si O O O O Si O Si O O O O O Si O O O Si O O Si O Si O O Si O O O Si O Si O O O O O Si O Si O Hf O Hf O O O O O O O O O Hf Hf Hf Hf O O O O O O O Hf Hf Hf O O O O O Hf Hf O O O O Hf O Hf O O O Hf O Hf Hf O Hf O O Hf O O O O Hf Hf Hf O Hf O O O O O Hf O Hf O O O Al O O O O O Al O O O O O Tc O O Tc O O O O O Al Tc O O Tc O Al", "tags": "1101001110111000010010110100001001100010000000110111110001011111001110111111111111212121212221121122212222212222121221221212122121211121211112221111111111111111111111111111", "positions_angstrom": [[10.138, 8.047, 12.097], [5.657, 7.445, 9.801], [6.332, 1.3, 5.486], [4.319, 2.161, 16.804], [5.314, 8.679, 8.693], [4.929, 1.329, 6.339], [4.815, 0.169, 12.524], [9.542, 3.074, 10.026], [1.306, 10.107, 13.446], [9.841, 3.925, 7.213], [4.713, 4.484, 12.459], [6.404, 10.477, 12.702], [1.988, 4.516, 12.338], [1.359, 10.039, 5.732], [8.41, 9.022, 7.68], [3.289, 8.158, 5.913], [5.456, 6.79, 6.709], [10.109, 4.144, 11.148], [3.045, 9.826, 7.925], [9.927, 9.384, 7.251], [4.377, 6.538, 10.274], [8.284, 3.799, 7.674], [3.43, 2.305, 11.679], [8.848, 5.1, 15.694], [10.483, 0.13, 6.378], [7.045, 7.649, 12.62], [7.74, 1.018, 6.26], [6.879, 6.454, 7.404], [4.402, 2.863, 6.42], [0.426, 1.409, 7.248], [0.086, 0.565, 13.864], [3.821, 6.833, 6.692], [3.861, 0.31, 5.649], [6.255, 3.784, 14.596], [5.374, 10.492, 15.646], [8.003, 7.577, 7.075], [0.567, 2.962, 7.639], [3.082, 6.84, 8.17], [3.324, 3.617, 12.652], [7.867, 2.301, 7.247], [8.279, 9.181, 9.272], [9.19, 0.723, 5.506], [6.716, 6.516, 9.023], [3.444, 5.372, 6.065], [4.472, 10.071, 8.699], [1.948, 3.514, 7.065], [6.838, 1.249, 13.607], [4.014, 0.129, 10.146], [2.856, 9.693, 6.295], [8.662, 7.587, 12.607], [6.503, 6.245, 13.247], [3.308, 5.758, 9.325], [6.363, 7.896, 11.169], [7.396, 2.747, 13.929], [8.104, 3.951, 9.266], [0.556, 2.949, 9.257], [3.469, 4.04, 7.015], [9.129, 1.434, 10.225], [7.447, 10.14, 7.042], [0.687, 8.611, 13.201], [6.162, 4.656, 13.167], [3.281, 3.208, 14.204], [0.922, 5.157, 11.271], [0.33, 6.661, 11.557], [3.98, 4.497, 8.52], [5.157, 0.792, 7.873], [1.891, 5.366, 9.97], [7.337, 10.484, 11.369], [3.579, 0.682, 11.604], [7.414, 4.981, 6.979], [8.684, 10.305, 10.47], [9.856, 9.407, 11.187], [7.851, 1.813, 21.296], [9.654, 0.552, 21.673], [0.826, 1.506, 17.926], [1.102, 2.655, 19.659], [7.93, 8.306, 20.051], [2.694, 5.841, 21.231], [2.748, 0.415, 21.067], [2.37, 10.107, 14.68], [1.125, 4.577, 15.539], [3.735, 5.788, 16.07], [2.645, 9.954, 25.42], [6.146, 8.187, 21.777], [2.643, 3.27, 23.895], [4.479, 1.667, 21.274], [6.142, 8.519, 23.9], [3.311, 0.364, 16.176], [4.393, 7.116, 23.414], [6.719, 9.29, 17.774], [9.644, 9.95, 25.425], [7.892, 9.638, 23.608], [2.642, 1.894, 25.367], [0.723, 8.244, 19.882], [6.186, 0.421, 21.637], [4.395, 0.605, 24.992], [2.514, 4.22, 19.918], [9.538, 9.591, 20.298], [2.643, 7.144, 25.37], [0.893, 9.638, 23.605], [0.896, 7.117, 23.414], [5.208, 0.721, 19.329], [0.893, 4.388, 23.602], [6.143, 3.271, 23.895], [7.894, 0.604, 24.993], [2.641, 4.703, 25.421], [7.892, 7.118, 23.414], [4.749, 5.497, 19.794], [4.392, 1.867, 23.411], [7.894, 5.854, 24.994], [0.896, 1.866, 23.409], [9.643, 3.27, 23.894], [8.173, 10.164, 15.43], [6.144, 4.699, 25.424], [10.412, 6.064, 17.642], [4.393, 5.854, 24.996], [7.894, 1.866, 23.41], [3.016, 3.667, 16.119], [0.894, 5.854, 24.993], [9.644, 7.141, 25.368], [0.973, 1.563, 21.314], [4.394, 4.388, 23.607], [2.633, 8.259, 21.684], [9.643, 8.52, 23.899], [0.627, 10.712, 19.6], [4.396, 9.64, 23.604], [9.643, 1.89, 25.363], [9.629, 8.33, 21.871], [2.644, 8.52, 23.898], [6.29, 9.6, 20.111], [0.894, 0.605, 24.991], [3.989, 2.802, 19.671], [4.336, 7.083, 21.259], [2.522, 4.289, 17.949], [6.143, 9.948, 25.429], [4.423, 8.604, 19.864], [9.644, 4.701, 25.422], [2.614, 2.962, 21.779], [2.438, 9.373, 19.765], [9.996, 0.666, 16.844], [0.796, 6.812, 21.295], [6.144, 1.888, 25.362], [7.894, 4.388, 23.605], [6.14, 7.139, 25.37], [9.564, 0.971, 15.175], [1.514, 7.471, 15.857], [2.49, 10.442, 17.936], [6.054, 3.65, 18.476], [9.728, 3.052, 21.737], [3.924, 8.645, 16.345], [5.046, 2.188, 18.387], [0.624, 5.089, 20.147], [9.315, 5.997, 21.422], [7.391, 3.699, 12.554], [2.178, 0.051, 12.131], [6.76, 5.834, 21.149], [6.862, 10.454, 16.521], [10.079, 3.284, 17.516], [8.708, 2.445, 14.794], [10.225, 4.769, 16.586], [2.669, 7.313, 18.353], [1.907, 1.926, 16.283], [8.04, 3.792, 20.026], [7.199, 6.06, 18.505], [6.108, 2.96, 21.682], [7.971, 7.207, 21.552], [6.519, 4.982, 19.562], [6.958, 1.471, 17.251], [7.985, 0.425, 19.789], [2.962, 7.251, 16.655], [6.623, 9.016, 13.426], [9.573, 4.452, 20.668]]}, "run_times": ["melt and quench of 2 cells with the learned potential PET-MAD, 64 runs (172 atoms): 3,551 to 6,414 s each on 4 vCPUs (AMD EPYC, Intel Xeon).", "r²SCAN relaxation, 128 runs (172 atoms): 168 to 1,793 s each on 16 vCPUs (AMD EPYC, Intel Xeon).", "HSE06 single point, 2 runs (172 atoms): 1,101 to 1,253 s each on 16 vCPUs (AMD EPYC, Intel Xeon)."]}